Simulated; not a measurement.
{"formula": "Sr2CaAu4Zn3", "space_group": "P-4m2", "property": "Mössbauer parameters", "of": {"nucleus": "197Au"}, "method": {"name": "r²SCAN", "program": "dft", "known_error": "Those of linear gold(I) were 11 to 38% too small, and those of square-planar gold(III) up to 1.9 mm/s off, most of all where the measured one is near zero."}, "notes": ["Spin–orbit coupling is left out, which can move the gradients at and beside Au. In our tests it moved some heavy elements' by next to nothing, and Bi's in Bi₂Se₃ by over half.", "The line was fitted to shifts from −1.47 to +2.45 mm/s, so one outside that range may be further off."], "structure": {"cell": {"a": 4.483, "c": 11.517}, "sites": [["Sr", "2g", 0, 0.5, 0.2773], ["Ca", "1a", 0, 0, 0], ["Au", "1c", 0.5, 0.5, 0.5], ["Au", "1d", 0, 0, 0.5], ["Au", "2g", 0, 0.5, 0.84], ["Zn", "1b", 0.5, 0.5, 0], ["Zn", "2g", 0, 0.5, 0.6171]], "relaxed_in": "r²SCAN", "starting_structure": "a calculated one from the Alexandria database"}, "values": {"sites": {"Au1": {"isomer_shift_mm_per_s": null, "quadrupole_splitting_mm_per_s": 1.16, "Vzz_1e21_V_per_m2": 11.0, "asymmetry": 0, "Vzz_axis": "along c"}, "Au2": {"isomer_shift_mm_per_s": null, "quadrupole_splitting_mm_per_s": 0.91, "Vzz_1e21_V_per_m2": 8.57, "asymmetry": 0, "Vzz_axis": "along c"}, "Au3": {"isomer_shift_mm_per_s": null, "quadrupole_splitting_mm_per_s": 3.01, "Vzz_1e21_V_per_m2": 25.9, "asymmetry": 0.78, "Vzz_axis": "at right angles to c"}}}, "ground_state": {"method": "r²SCAN", "program": "dft", "energy_above_hull_meV_per_atom": 71, "magnetic_order": "none"}, "notes_on_the_results": {"notes": ["The parameters are for atoms at rest. Velocities are for the γ ray of 77.3 keV. The splitting has the sign of eQVzz, for the ground level's tabulated quadrupole moment Q of +547 mb (Stone, IAEA, INDC(NDS)-0833, 2021). A site's number counts its element's sites in the structure's order.", "At Au1 the isomer shift comes out as +4.47 mm/s.", "At Au2 the isomer shift comes out as +4.31 mm/s.", "At Au3 the isomer shift comes out as +6.17 mm/s.", "By Löwdin's projections in the DFT code, Au1's d orbitals hold 9.76 electrons, and dxy + dx²−y² − (dxz + dyz)/2 − dz² is +0.01, with z along the axis of Vzz; Au2's d orbitals hold 9.76 electrons, and dxy + dx²−y² − (dxz + dyz)/2 − dz² is +0.01, with z along the axis of Vzz; Au3's d orbitals hold 9.72 electrons, and dxy + dx²−y² − (dxz + dyz)/2 − dz² is +0.01, with z along the axis of Vzz. These counts move charge from anions to cations, so they compare only between sites with like neighbours, and to about 0.03 electron. A positive imbalance makes Vzz more positive, but uneven p orbitals, which aren't counted, often outweigh it.", "The isomer shift is against a source in Pt, from the density at the nucleus by a straight line that is fitted to the measured shifts of 12 sites. It misses those by nearly a fifth of their range, so the shift isn't given as a value."]}, "run_times": {"this_property": ["r²SCAN single point with electric field gradients (10 atoms, 1,620 k-points): 45 s on 4 vCPUs (AMD EPYC).", "r²SCAN single point with electric field gradients on a coarser k-mesh as a check (10 atoms, 784 k-points): 87 s on 4 vCPUs (Intel Xeon).", "r²SCAN single point (10 atoms, 384 k-points): 61 s on 4 vCPUs (Intel Xeon).", "Together these used 13 vCPU-minutes."]}}